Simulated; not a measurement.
{"formula": "Ca3BiO6", "space_group": "R-3", "property": "a calculation that gave no result", "of": {"calculation": "the phonons' Boltzmann equation", "settings": {"functional": "r2SCAN", "temperature": 300, "grain": 100}}, "method": {"name": "the phonons' Boltzmann equation, for the crystal as relaxed in r²SCAN", "program": "dft"}, "notes": ["The remaining notes are on the crystal's structure and ground state.", "Without a U, r²SCAN can turn an insulating oxide or halide with moments into a metal.", "r²SCAN can give a metal moments that are too large, or that the real one lacks, and can choose the wrong order."], "structure": {"cell": {"a": 9.63, "c": 11.329}, "sites": [["Ca", "18f", 0.0385, 0.2675, 0.2084], ["Bi", "3a", 0, 0, 0], ["Bi", "3b", 0, 0, 0.5], ["O", "18f", 0.0268, 0.1816, 0.8844], ["O", "18f", 0.0286, 0.2007, 0.4046]], "relaxed_in": "r²SCAN", "starting_structure": "a calculated one from the Alexandria database"}, "ground_state": {"method": "r²SCAN", "program": "dft", "energy_above_hull_meV_per_atom": 86, "magnetic_order": "ferromagnetic"}, "notes_on_the_results": {"notes": ["The conductivity isn't settled, since in 2 of the first 2 pairs of displaced supercells the electrons settled with other magnetic moments than the crystal's at rest. The supercells have other k-points and another smearing than the ground state, which can change a metal's moments too."]}, "run_times": {"this_calculation": ["Drawing of randomly displaced supercells: 2 s on 4 vCPUs (Intel Xeon).", "r²SCAN single point, 4 runs (spin-polarised): from 94 s (60 atoms, 3×3×3 k-mesh) to 6.7 min (100 atoms, 18 k-points) on 16 vCPUs (AMD EPYC), summing to 13 min.", "Together these used 3.5 vCPU-hours."]}}